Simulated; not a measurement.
{"formula": "Na6Si3OS8", "space_group": "P2_1/c", "property": "relaxed structure and ground state", "method": {"name": "PBE0", "program": "dft", "in_general": "The crystal is relaxed with density functional theory in a plane-wave PAW code, using PBE0, a hybrid functional with a quarter of exact exchange, with spin. DFT starts from a learned potential's guess (PET-MAD or PET-OMat) where that lies near the starting structure, and from the starting structure too where the guess goes far. A few collinear magnetic orders are tried wherever a moment survives, and the relaxation keeps the starting symmetry unless such an order lowers it. All this is at 0 K, for perfectly ordered crystals, without zero-point energy, spin–orbit coupling, a Hubbard U or long-range dispersion forces. Here r²SCAN relaxes each crystal first and searches its magnetic orders. PBE0 then relaxes it again on a coarser k-mesh, and its energy is corrected to the usual mesh by the change that r²SCAN shows between the two. In HSE06, where we tested it, that leaves an error of about 2 meV per atom in an insulator, and up to 20 in a metal. Where both functionals give a crystal no moments and a gap of over 0.15 eV, and r²SCAN shows that the coarser mesh displaces its structure, that is corrected in the same way."}, "structure": {"cell": {"a": 6.837, "b": 14.394, "c": 17.575, "beta": 111.62}, "sites": [["Na", "4e", 0.012, 0.0757, 0.0854], ["Na", "4e", 0.0726, 0.6546, 0.8647], ["Na", "4e", 0.0977, 0.1846, 0.3215], ["Na", "4e", 0.2683, 0.0624, 0.5252], ["Na", "4e", 0.3494, 0.4988, 0.2923], ["Na", "4e", 0.4609, 0.1758, 0.9866], ["Si", "4e", 0.1861, 0.6482, 0.65], ["Si", "4e", 0.3018, 0.6424, 0.1241], ["Si", "4e", 0.4959, 0.2318, 0.1783], ["O", "4e", 0.1852, 0.7406, 0.1285], ["S", "4e", 0.0885, 0.5376, 0.124], ["S", "4e", 0.1069, 0.1198, 0.8447], ["S", "4e", 0.2196, 0.2469, 0.0768], ["S", "4e", 0.2459, 0.6742, 0.3418], ["S", "4e", 0.2839, 0.5638, 0.5745], ["S", "4e", 0.419, 0.1412, 0.2627], ["S", "4e", 0.4126, 0.634, 0.0292], ["S", "4e", 0.4256, 0.6304, 0.7726]], "relaxed_in": "PBE0", "starting_structure": "a measured one from the Crystallography Open Database", "before_relaxation": {"space_group": "P2_1/c", "cell": {"a": 6.801, "b": 14.341, "c": 17.514, "beta": 112.29}, "sites": [["Na", "4e", 0.0116, 0.0765, 0.0881], ["Na", "4e", 0.0699, 0.6512, 0.8616], ["Na", "4e", 0.1075, 0.186, 0.327], ["Na", "4e", 0.2742, 0.0625, 0.5278], ["Na", "4e", 0.3455, 0.5009, 0.2918], ["Na", "4e", 0.4573, 0.1704, 0.9873], ["Si", "4e", 0.1939, 0.6462, 0.6509], ["Si", "4e", 0.3045, 0.6436, 0.1243], ["Si", "4e", 0.4916, 0.2331, 0.1772], ["O", "4e", 0.186, 0.7423, 0.1277], ["S", "4e", 0.0889, 0.539, 0.1229], ["S", "4e", 0.0972, 0.1156, 0.8424], ["S", "4e", 0.2138, 0.2475, 0.0738], ["S", "4e", 0.2456, 0.6774, 0.3407], ["S", "4e", 0.2883, 0.5613, 0.5746], ["S", "4e", 0.4139, 0.1415, 0.2609], ["S", "4e", 0.4199, 0.6358, 0.0308], ["S", "4e", 0.4365, 0.6293, 0.7738]]}}, "values": {"volume_Å3_per_atom": 22.33, "density_g_per_cm3": 2.04, "formation_energy_eV_per_atom": -1.313, "band_gap_eV": 5.26, "least_direct_gap_eV": 5.35, "magnetic_order": "none"}, "measured": ["The calculation began from the structure of COD 7044187 (Wu et al., Dalton Trans., 2017, doi:10.1039/C7DT03125D)."], "notes_on_the_results": {"notes": ["Relaxed Na₆Si₃OS₈: space group P2_1/c, 72 atoms in the primitive cell, 22.33 Å³ per atom, 2.04 g/cm³", "Neighbours: Na1 has 6 S (4 at 2.79 to 2.90 and 2 at 3.29 to 3.46 Å) [NaS₆ octahedron, uneven bonds, angles 64 to 105°]. Na2 has 6 S (4 at 2.83 to 3.01 and 2 at 3.38 to 3.46 Å) [1 more S at 4.13 Å]. Na3 has 1 O at 2.53 Å, 5 S (4 at 2.81 to 2.97 and 1 at 3.49 Å) and 2 Si at 3.24 and 3.27 Å. Na4 has 6 S (5 at 2.86 to 2.99 and 1 at 3.53 Å) and 1 Si at 3.39 Å. Na5 has 6 S at 2.76 to 2.96 Å [NaS₆ octahedron, angles 72 to 106°]. Na6 has 5 S at 2.86 to 2.94 Å [NaS₅ square pyramid]. Si1 and Si2 have 1 O at 1.64 Å and 3 S at 2.07 to 2.19 Å [SiOS₃ tetrahedron, angles 104 to 117°]. Si3 has 4 S at 2.08 to 2.18 Å [SiS₄ tetrahedron, angles 105 to 117°]. O has 2 Si at 1.64 Å (153° apart) and 1 Na at 2.53 Å. S1 and S4 have 1 Si at 2.09 to 2.10 Å and 5 Na at 2.81 to 3.01 Å. S2 has 1 Si at 2.08 Å and 5 Na (3 at 2.76 to 2.88 and 2 at 3.29 to 3.46 Å). S3 and S5 have 1 Si at 2.08 Å and 4 Na at 2.79 to 2.95 Å. S6 has 2 Si at 2.18 and 2.19 Å (105° apart) and 3 Na (1 at 2.82, 1 at 2.96 and 1 at 3.46 Å). S7 has 1 Si at 2.07 Å and 5 Na (4 at 2.88 to 2.99 and 1 at 3.49 Å). S8 has 2 Si at 2.15 and 2.19 Å (106° apart) and 3 Na (1 at 2.90, 1 at 3.38 and 1 at 3.53 Å). The shortest Si–Si distance is 3.19 Å and Na–Na 3.65 Å.", "Formation energy: −1.313 eV per atom, from bcc Na (space group Im-3m), Si (space group Fd-3m), O₂ molecules and orthorhombic S₈ (space group Fddd).", "Magnetism: no moments.", "r²SCAN had relaxed the crystal to 21.90 Å³ per atom.", "Band gap (PBE0): 5.26 eV, indirect, from the zone-boundary point k = (0.5, 0, 0) to Γ. The least direct gap is 5.35 eV, at Γ. On this structure r²SCAN's gap is 4.05 eV, and its least direct gap is 4.15 eV. Here k is in the reciprocal axes of the conventional cell."]}, "run_times": {"this_calculation": ["The learned potential PET-MAD, first guess at the structure, which DFT may not use (72 atoms): 26 s on 4 vCPUs (AMD EPYC).", "r²SCAN single point, 4 runs (72 atoms): from 17 s (4 k-points) to 55 s (36 k-points) on 16 vCPUs, summing to 2.9 min.", "r²SCAN relaxation (72 atoms, 8 k-points, 6 steps): 41 s on 16 vCPUs (AMD EPYC).", "PBE0 relaxation (72 atoms, 4 k-points, 6 steps): 1.9 min on 32 vCPUs (AMD EPYC).", "r²SCAN single point with band energies, 2 runs (72 atoms, 8 k-points): 42 s (bands at 28 k-points) and 1.7 min (bands at 25 k-points) on 16 vCPUs.", "PBE0 single point with band energies (72 atoms, 4 k-points, bands at 2 k-points): 69 s on 32 vCPUs (AMD EPYC).", "Together these used 3.3 vCPU-hours."]}}